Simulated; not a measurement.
{"formula": "SrGeN2", "space_group": "Pbca", "property": "electric field gradients and quadrupole couplings", "method": {"name": "r²SCAN", "program": "dft", "known_error": "In our tests on 74 crystals, 83 quadrupole couplings of various elements lay typically 10% from the measured ones, and within 25% four times in five, though small ones can be far off."}, "notes": ["The gradients are for atoms at rest. Vzz is the tensor's principal value of largest size. A coupling is the size of eQVzz/h, for the isotope's tabulated quadrupole moment Q (Stone, IAEA, INDC(NDS)-0833, 2021). A site's number counts its element's sites in the structure's order.", "The remaining notes are on the crystal's structure and ground state.", "The gap in r²SCAN is typically 20 to 30% too narrow, by our tests."], "caution": "Some of these results are doubtful; see the notes after them.", "values": {"sites": {"Sr1": {"Vzz_1e21_V_per_m2": 8.68, "asymmetry": 0.49, "isotope": "87Sr", "quadrupole_coupling_size_MHz": 64.0, "highest_NQR_line_MHz": 10.5}, "Sr2": {"Vzz_1e21_V_per_m2": -9.46, "asymmetry": 0.42, "isotope": "87Sr", "quadrupole_coupling_size_MHz": 69.7, "highest_NQR_line_MHz": 11.5}, "Ge1": {"Vzz_1e21_V_per_m2": 2.87, "asymmetry": 0.85, "isotope": "73Ge", "quadrupole_coupling_size_MHz": 13.6, "highest_NQR_line_MHz": 2.13}, "Ge2": {"Vzz_1e21_V_per_m2": 2.83, "asymmetry": 0.41, "isotope": "73Ge", "quadrupole_coupling_size_MHz": 13.4, "highest_NQR_line_MHz": 2.2}, "N1": {"Vzz_1e21_V_per_m2": 4.66, "asymmetry": 0.13, "Vzz_axis": "at 26° to its shortest bond (to Ge)", "isotope": "14N", "quadrupole_coupling_size_MHz": 2.3, "highest_NQR_line_MHz": 1.8}, "N2": {"Vzz_1e21_V_per_m2": 5.05, "asymmetry": 0.25, "Vzz_axis": "at 23° to its shortest bond (to Ge)", "isotope": "14N", "quadrupole_coupling_size_MHz": 2.5, "highest_NQR_line_MHz": 2.03}, "N3": {"Vzz_1e21_V_per_m2": 4.83, "asymmetry": 0.22, "Vzz_axis": "at 26° to its shortest bond (to Ge)", "isotope": "14N", "quadrupole_coupling_size_MHz": 2.39, "highest_NQR_line_MHz": 1.92}, "N4": {"Vzz_1e21_V_per_m2": 4.73, "asymmetry": 0.47, "Vzz_axis": "at 30° to its shortest bond (to Ge)", "isotope": "14N", "quadrupole_coupling_size_MHz": 2.34, "highest_NQR_line_MHz": 2.03}}}, "structure": {"cell": {"a": 5.371, "b": 10.733, "c": 16.038}, "sites": [["Sr", "8c", 0.1563, 0.2278, 0.1863], ["Sr", "8c", 0.2474, 0.5159, 0.5651], ["Ge", "8c", 0.1853, 0.2325, 0.437], ["Ge", "8c", 0.2383, 0.5144, 0.8118], ["N", "8c", 0.0928, 0.5246, 0.2136], ["N", "8c", 0.1506, 0.7171, 0.0341], ["N", "8c", 0.184, 0.5743, 0.409], ["N", "8c", 0.1978, 0.181, 0.836]], "relaxed_in": "r²SCAN", "starting_structure": "a calculated one from the Materials Project"}, "ground_state": {"method": "r²SCAN", "program": "dft", "energy_above_hull_meV_per_atom": 33, "magnetic_order": "none"}, "notes_on_the_results": {"notes": ["By Löwdin's projections, N2's p orbital along the axis of Vzz holds 1.29 electrons, and the two across it 1.54 each on average; N3's p orbital along the axis of Vzz holds 1.30 electrons, and the two across it 1.53 each on average; N4's p orbital along the axis of Vzz holds 1.30 electrons, and the two across it 1.54 each on average. These counts move charge from anions to cations, so they compare only between sites with like neighbours, and to about 0.03 electron. In our tests such counts followed large changes of a gradient, but not always those of about 10%.", "Where the asymmetry is near 1, Vzz's sign and axis say little.", "The remaining notes are on the crystal's structure and ground state.", "The crystal lies 33 meV per atom above another structure of this formula, one from Alexandria in space group C2/c."]}, "run_times": {"this_property": ["r²SCAN single point with electric field gradients (64 atoms, 48 k-points): 72 s on 16 vCPUs (Intel Xeon).", "r²SCAN single point (64 atoms, 48 k-points): 79 s on 16 vCPUs (Intel Xeon).", "Together these used 40 vCPU-minutes."]}}